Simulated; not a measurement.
{"material": "amorphous Ge₀.₇Si₀.₃O₂ on monolayer WSe₂", "family": "amorphous insulators on monolayer channels", "design": {"channel": "WSe2", "host": "Ge", "guest": "Si", "share": 0.3, "nitrogen": 0}, "what": "one periodic stack of amorphous Ge₀.₇Si₀.₃O₂ and monolayer WSe₂, with two interfaces", "formula": "W12Ge32H8O96Se24Si14", "method": "A stack is periodic, with one perfect trigonal prismatic sheet of 12 formula units between the two faces of a film of the insulator. The film was melted and quenched alone by the learned potential PET-MAD, with every mass set to 25 u, and four hydrogens on each face, which extra anions balance (two H₂O in an oxide). Restraints kept it within 21 Å, the anions apart, and each hydrogen on an anion near its face. That potential, with D3's dispersion, laid the sheet on the film and set the stack's height. Then r²SCAN+rVV10 relaxed its atoms for up to about eight steps at Γ, and r²SCAN at one other k-point lined up the sheet and the film's middle by the potentials at their atoms. The insulator's edges are medians over 6 cells of the glass alone, which PET-MAD quenched and r²SCAN relaxed. They are from PBE0 with 1/ε∞ of exact exchange, in one snapshot of PET-MAD's zero-point and 300 K vibrations. The sheet is cut from the 2H crystal, as r²SCAN+rVV10 relaxes that. Its edges are the free sheet's in HSE06, each moved as spin–orbit coupling moves r²SCAN's. The code is our DFT code, but for the crystal, the spin–orbit shifts and the glass's ε∞, which are VASP's.", "check_against_measurements": {"summary": "This method failed its check, against 20 barriers for holes by photoemission on MoS₂ and WS₂ of one or more layers. A change of insulator was 1.31 eV off (root mean square), where 0.5 was allowed and predicting no change gives 1.28. The values were 1.0 eV off, and the worst, one each of TiO₂ and ZnO, 2.5 eV. Three changes of channel on silica were 0.95 eV off, against 0.57. Six conduction edges by internal photoemission were from 0.4 eV too low to 1.4 eV too high. These figures are from before hydrogen was tethered to the anions in the melt. The channel's gap, which the barrier for electrons subtracts, is unchecked, as are the density, the permittivity and the bonds.", "properties": {}}, "caveats": ["The barriers rest on the dipoles of the film's faces, which the potential and the assumed amount of hydrogen set, and the standard errors leave that out. The potential feels no long-range field, and nothing keeps a film unpolarised. So a stack's barriers are for the film's middle, between faces whose own can differ by 2 eV. An insulator that is grown on a sheet may meet it quite differently, and its screening of the sheet's gap isn't included.", "A stack has a gap if r²SCAN gives it over 0.3 eV at its one k-point. The others are averaged in, and the mean is unsound if they are the majority.", "By our own rule, a cell is partly crystallised if its cations' strongest Bragg peak is over half a perfect crystal's. Glassy ones have 0.15 to 0.4 of it, and some lie between.", "The hybrid's gaps of these glasses can miss those of real films by about 2 eV either way. Silica's is 9.9 eV against a measured 8.9 (Afanas'ev and Stesmans, 2000).", "The quick quench leaves defects in some films, such as molecules of water, or silicon with under four anions."], "this_stack": {"electron_barrier_ev": 2.615, "hole_barrier_ev": 3.066, "r2scan_gap_at_one_k_point_ev": 0.012}, "mean_of_all_stacks": {"electron_barrier_ev": 0.684, "hole_barrier_ev": 4.999, "percent_with_a_gap": 81.25}, "partly_crystallised": false, "strongest_bragg_peak_of_the_cations": 0.155, "closest_pair_across_without_hydrogen": {"atoms": "Se–O", "angstrom": 2.9}, "hydrogens_on_no_anion": 0, "oxygens_with_two_or_more_hydrogens": 1, "silicons_with_under_four_anions": 0, "quench_ps": 14.4, "structure_from_learned_potential": {"lattice_angstrom": [[11.424, 0.0, 0.0], [-5.712, 9.894, 0.0], [0.0, 0.0, 28.294]], "sites_fractional": [["W", 0.1316, 0.6485, 0.0669], ["Se", 0.798, 0.3144, 0.0073], ["Se", 0.7974, 0.3149, 0.1243], ["W", 0.2979, 0.982, 0.0671], ["Se", 0.966, 0.6494, 0.0077], ["Se", 0.964, 0.6478, 0.1249], ["W", 0.1306, 0.1476, 0.0668], ["Se", 0.7977, 0.8146, 0.0084], ["Se", 0.7982, 0.8146, 0.1257], ["W", 0.2967, 0.4804, 0.0674], ["Se", 0.9645, 0.1472, 0.0076], ["Se", 0.9643, 0.1484, 0.1258], ["W", 0.4647, 0.815, 0.0678], ["Se", 0.1315, 0.4814, 0.0082], ["Se", 0.1295, 0.4808, 0.1255], ["W", 0.4637, 0.3142, 0.0664], ["Se", 0.1318, 0.9816, 0.008], ["Se", 0.1309, 0.9817, 0.1258], ["W", 0.6305, 0.6483, 0.0668], ["Se", 0.2971, 0.3146, 0.008], ["Se", 0.2975, 0.3137, 0.1257], ["W", 0.7981, 0.9817, 0.067], ["Se", 0.4625, 0.6475, 0.0093], ["Se", 0.4643, 0.6475, 0.1262], ["W", 0.6309, 0.1476, 0.0663], ["Se", 0.2995, 0.8155, 0.0092], ["Se", 0.2972, 0.8151, 0.1262], ["W", 0.7979, 0.4816, 0.0659], ["Se", 0.4637, 0.1472, 0.0076], ["Se", 0.4655, 0.149, 0.1254], ["W", 0.9653, 0.8155, 0.0668], ["Se", 0.6304, 0.4819, 0.0076], ["Se", 0.6309, 0.4815, 0.1243], ["W", 0.9643, 0.3138, 0.0664], ["Se", 0.6307, 0.9799, 0.0082], ["Se", 0.6322, 0.983, 0.126], ["O", 0.7825, 0.4916, 0.2083], ["O", 0.7371, 0.3338, 0.2837], ["O", 0.4754, 0.8911, 0.5307], ["Ge", 0.5565, 0.7461, 0.3508], ["O", 0.5459, 0.1363, 0.7191], ["O", 0.762, 0.4788, 0.3625], ["Ge", 0.055, 0.0162, 0.4505], ["O", 0.2243, 0.312, 0.7944], ["Ge", 0.1838, 0.4333, 0.3437], ["Ge", 0.101, 0.7678, 0.2747], ["O", 0.5607, 0.1201, 0.616], ["Ge", 0.2542, 0.2675, 0.7388], ["Si", 0.1565, 0.8509, 0.3776], ["O", 0.3764, 0.7533, 0.4415], ["O", 0.1393, 0.4893, 0.5828], ["O", 0.7799, 0.0623, 0.2559], ["O", 0.9551, 0.9968, 0.8102], ["Ge", 0.767, 0.8912, 0.4882], ["O", 0.1522, 0.5146, 0.7629], ["O", 0.4964, 0.8739, 0.7585], ["Si", 0.5985, 0.8774, 0.7174], ["O", 0.3302, 0.7393, 0.6025], ["O", 0.4219, 0.2591, 0.6305], ["O", 0.9758, 0.5491, 0.7134], ["Ge", 0.4165, 0.6285, 0.879], ["Si", 0.1843, 0.6175, 0.6179], ["O", 0.3697, 0.622, 0.5283], ["O", 0.2785, 0.9693, 0.6372], ["O", 0.0882, 0.2514, 0.3496], ["O", 0.1131, 0.9414, 0.4065], ["Ge", 0.7794, 0.9249, 0.8012], ["O", 0.3546, 0.0053, 0.7904], ["O", 0.9, 0.5096, 0.5487], ["O", 0.698, 0.766, 0.8294], ["O", 0.2352, 0.8728, 0.9103], ["Ge", 0.8728, 0.4491, 0.2494], ["O", 0.2744, 0.8237, 0.2685], ["O", 0.9542, 0.3117, 0.4182], ["Si", 0.7254, 0.7521, 0.8858], ["Ge", 0.4688, 0.4051, 0.597], ["O", 0.3723, 0.1025, 0.5467], ["O", 0.7862, 0.5222, 0.6383], ["Ge", 0.9555, 0.4874, 0.4933], ["Si", 0.4358, 0.7586, 0.5604], ["Ge", 0.6405, 0.1412, 0.6695], ["Ge", 0.8612, 0.843, 0.5881], ["O", 0.5611, 0.6157, 0.3206], ["O", 0.0079, 0.3149, 0.8316], ["O", 0.5706, 0.7134, 0.4086], ["O", 0.5353, 0.3033, 0.7955], ["O", 0.1564, 0.3475, 0.4984], ["O", 0.2913, 0.7536, 0.8273], ["O", 0.691, 0.8944, 0.3281], ["Ge", 0.5929, 0.7061, 0.6389], ["O", 0.136, 0.0428, 0.8799], ["O", 0.5855, 0.7189, 0.9118], ["O", 0.0262, 0.6054, 0.8801], ["O", 0.1921, 0.5691, 0.6714], ["Ge", 0.7791, 0.534, 0.576], ["O", 0.3993, 0.3872, 0.3743], ["Si", 0.5389, 0.1859, 0.4157], ["O", 0.9292, 0.3429, 0.2246], ["O", 0.7685, 0.7964, 0.6418], ["O", 0.8851, 0.8681, 0.4532], ["O", 0.6393, 0.7134, 0.4994], ["O", 0.0252, 0.4208, 0.3253], ["Si", 0.1341, 0.5968, 0.7192], ["Ge", 0.3883, 0.8847, 0.3167], ["O", 0.0224, 0.5979, 0.2584], ["Ge", 0.088, 0.3416, 0.7706], ["Ge", 0.2433, 0.4596, 0.543], ["O", 0.0578, 0.7955, 0.3303], ["Si", 0.9918, 0.9391, 0.8573], ["O", 0.5426, 0.05, 0.4245], ["O", 0.1504, 0.3057, 0.7093], ["O", 0.6616, 0.9504, 0.4664], ["O", 0.5191, 0.5311, 0.6402], ["Si", 0.2603, 0.9771, 0.5135], ["Ge", 0.3386, 0.8483, 0.7753], ["O", 0.2154, 0.7575, 0.7333], ["O", 0.7969, 0.2895, 0.6685], ["Ge", 0.1358, 0.8486, 0.605], ["Ge", 0.3432, 0.3032, 0.4298], ["Ge", 0.2053, 0.7254, 0.8815], ["Ge", 0.6377, 0.3539, 0.3264], ["Ge", 0.4816, 0.9163, 0.4677], ["Si", 0.4461, 0.4579, 0.3233], ["O", 0.7332, 0.8938, 0.7434], ["O", 0.8672, 0.8962, 0.8958], ["O", 0.9185, 0.2242, 0.751], ["O", 0.6642, 0.5394, 0.4338], ["Ge", 0.8457, 0.2111, 0.8071], ["Ge", 0.9418, 0.2644, 0.3596], ["Ge", 0.9954, 0.2604, 0.4723], ["O", 0.6067, 0.4331, 0.5608], ["O", 0.5245, 0.7353, 0.6899], ["O", 0.6779, 0.3131, 0.4358], ["O", 0.9443, 0.0908, 0.471], ["O", 0.3028, 0.6688, 0.9124], ["O", 0.7715, 0.6382, 0.8962], ["O", 0.7404, 0.2782, 0.8072], ["Si", 0.7023, 0.3879, 0.7876], ["O", 0.3316, 0.9424, 0.4722], ["Ge", 0.564, 0.603, 0.4531], ["O", 0.998, 0.8051, 0.8408], ["O", 0.5396, 0.2084, 0.3581], ["Si", 0.7503, 0.4706, 0.4207], ["O", 0.6541, 0.9997, 0.6798], ["O", 0.1819, 0.2902, 0.892], ["O", 0.3089, 0.4549, 0.3026], ["O", 0.8926, 0.5435, 0.4478], ["O", 0.4077, 0.7496, 0.3365], ["O", 0.4168, 0.2028, 0.4381], ["O", 0.1472, 0.0169, 0.5002], ["Ge", 0.8235, 0.449, 0.6847], ["O", 0.8325, 0.9398, 0.5479], ["O", 0.2293, 0.5312, 0.3954], ["O", 0.5479, 0.0072, 0.2972], ["O", 0.8296, 0.6965, 0.5587], ["O", 0.7137, 0.4228, 0.732], ["O", 0.5213, 0.3871, 0.2954], ["O", 0.7437, 0.0445, 0.8269], ["Si", 0.6985, 0.0286, 0.3058], ["Ge", 0.8982, 0.6372, 0.8596], ["O", 0.7937, 0.5262, 0.8166], ["O", 0.3205, 0.378, 0.571], ["O", 0.7792, 0.1519, 0.3433], ["Si", 0.2209, 0.6473, 0.4292], ["O", 0.3125, 0.9411, 0.3569], ["O", 0.5657, 0.773, 0.5884], ["O", 0.1482, 0.7173, 0.4009], ["O", 0.4111, 0.4515, 0.4655], ["O", 0.0513, 0.8495, 0.233], ["O", 0.0851, 0.6826, 0.6238], ["O", 0.1705, 0.1953, 0.4308], ["O", 0.3286, 0.1769, 0.7266], ["O", 0.1293, 0.5752, 0.477], ["Ge", 0.4038, 0.1095, 0.6065], ["O", 0.1809, 0.8426, 0.5472], ["Ge", 0.4489, 0.1576, 0.7601], ["O", 0.9051, 0.3182, 0.5053], ["O", 0.0248, 0.9103, 0.612], ["H", 0.8193, 0.1542, 0.2442], ["H", 0.6892, 0.4464, 0.2182], ["H", 0.0115, 0.3642, 0.2412], ["H", 0.0257, 0.9066, 0.2499], ["H", 0.1048, 0.2927, 0.8775], ["H", 0.2095, 0.9315, 0.8938], ["H", 0.1542, 0.1362, 0.8872], ["H", 0.245, 0.3233, 0.8658]]}, "structure_after_r2scan": {"lattice_angstrom": [[11.424, 0.0, 0.0], [-5.712, 9.894, 0.0], [0.0, 0.0, 28.294]], "sites_fractional": [["W", 0.0817, 0.5683, 0.0671], ["Se", 0.7479, 0.234, 0.0082], ["Se", 0.7474, 0.2342, 0.1266], ["W", 0.2475, 0.8999, 0.0677], ["Se", 0.9151, 0.5686, 0.008], ["Se", 0.9166, 0.5685, 0.1258], ["W", 0.0798, 0.0677, 0.0671], ["Se", 0.748, 0.7337, 0.0088], ["Se", 0.7483, 0.7339, 0.1268], ["W", 0.2483, 0.3995, 0.0671], ["Se", 0.9137, 0.0686, 0.0082], ["Se", 0.9142, 0.0683, 0.1267], ["W", 0.416, 0.7357, 0.0677], ["Se", 0.0824, 0.4014, 0.0078], ["Se", 0.0835, 0.402, 0.126], ["W", 0.4162, 0.2359, 0.0672], ["Se", 0.082, 0.9016, 0.008], ["Se", 0.0816, 0.9023, 0.1266], ["W", 0.5798, 0.5676, 0.0675], ["Se", 0.2481, 0.2334, 0.0079], ["Se", 0.248, 0.2334, 0.1264], ["W", 0.748, 0.9004, 0.0675], ["Se", 0.4133, 0.5676, 0.0084], ["Se", 0.4138, 0.5673, 0.1267], ["W", 0.58, 0.0679, 0.0674], ["Se", 0.2492, 0.7352, 0.0088], ["Se", 0.2478, 0.7336, 0.127], ["W", 0.7485, 0.4006, 0.0673], ["Se", 0.4135, 0.0674, 0.0082], ["Se", 0.4142, 0.0684, 0.1267], ["W", 0.9169, 0.7363, 0.0674], ["Se", 0.5824, 0.4025, 0.008], ["Se", 0.5823, 0.4012, 0.1265], ["W", 0.9158, 0.236, 0.0675], ["Se", 0.5818, 0.9016, 0.0082], ["Se", 0.5823, 0.9023, 0.1268], ["O", 0.773, 0.5341, 0.2141], ["O", 0.7603, 0.3728, 0.2911], ["O", 0.5002, 0.9099, 0.5298], ["Ge", 0.5797, 0.7687, 0.3474], ["O", 0.5717, 0.1515, 0.7221], ["O", 0.7386, 0.5132, 0.3673], ["Ge", 0.0793, 0.0404, 0.4491], ["O", 0.2329, 0.313, 0.7909], ["Ge", 0.1934, 0.4525, 0.3427], ["Ge", 0.1212, 0.7926, 0.2744], ["O", 0.5689, 0.1297, 0.6177], ["Ge", 0.2631, 0.2729, 0.7347], ["Si", 0.1789, 0.8736, 0.3766], ["O", 0.4038, 0.7735, 0.4401], ["O", 0.1609, 0.5056, 0.583], ["O", 0.8024, 0.1004, 0.2554], ["O", 0.9464, 0.0197, 0.8231], ["Ge", 0.7997, 0.9286, 0.4871], ["O", 0.1758, 0.5264, 0.7612], ["O", 0.5037, 0.8806, 0.7594], ["Si", 0.6099, 0.8871, 0.7193], ["O", 0.3486, 0.76, 0.6005], ["O", 0.428, 0.2708, 0.6308], ["O", 0.9928, 0.5515, 0.7121], ["Ge", 0.4017, 0.6226, 0.8763], ["Si", 0.2062, 0.6351, 0.6175], ["O", 0.3869, 0.6407, 0.5266], ["O", 0.2868, 0.9817, 0.6364], ["O", 0.0983, 0.2717, 0.3497], ["O", 0.1373, 0.9644, 0.4062], ["Ge", 0.775, 0.9487, 0.8071], ["O", 0.3681, 0.0208, 0.7892], ["O", 0.9277, 0.5663, 0.5409], ["O", 0.6842, 0.7895, 0.8344], ["O", 0.2253, 0.8635, 0.9132], ["Ge", 0.8701, 0.4852, 0.2489], ["O", 0.2915, 0.8353, 0.2687], ["O", 0.9683, 0.3322, 0.4195], ["Si", 0.7066, 0.754, 0.889], ["Ge", 0.4889, 0.4185, 0.5967], ["O", 0.3903, 0.1167, 0.5467], ["O", 0.8171, 0.5404, 0.6348], ["Ge", 0.9786, 0.5193, 0.4892], ["Si", 0.456, 0.7751, 0.5596], ["Ge", 0.6546, 0.1502, 0.6698], ["Ge", 0.867, 0.8553, 0.5883], ["O", 0.569, 0.6352, 0.3141], ["O", 0.0255, 0.3321, 0.8301], ["O", 0.6144, 0.731, 0.4024], ["O", 0.5512, 0.3212, 0.7924], ["O", 0.1723, 0.3663, 0.4982], ["O", 0.2961, 0.77, 0.8284], ["O", 0.7109, 0.9174, 0.3234], ["Ge", 0.6114, 0.72, 0.6405], ["O", 0.1142, 0.0573, 0.8969], ["O", 0.5631, 0.7082, 0.9147], ["O", 0.0135, 0.6115, 0.8729], ["O", 0.2187, 0.59, 0.6709], ["Ge", 0.7912, 0.5479, 0.5736], ["O", 0.4187, 0.4102, 0.3725], ["Si", 0.5545, 0.2104, 0.4163], ["O", 0.9134, 0.3762, 0.2177], ["O", 0.7861, 0.8256, 0.644], ["O", 0.9104, 0.8949, 0.4523], ["O", 0.6526, 0.7557, 0.4962], ["O", 0.0364, 0.4447, 0.3268], ["Si", 0.1528, 0.6086, 0.7185], ["Ge", 0.4079, 0.9057, 0.316], ["O", 0.031, 0.6246, 0.2548], ["Ge", 0.0999, 0.3514, 0.7691], ["Ge", 0.2636, 0.4783, 0.5424], ["O", 0.0762, 0.8144, 0.3307], ["Si", 0.9773, 0.955, 0.8695], ["O", 0.5587, 0.0743, 0.4267], ["O", 0.1559, 0.3095, 0.7065], ["O", 0.6805, 0.9726, 0.4643], ["O", 0.5474, 0.5458, 0.6398], ["Si", 0.2765, 0.9954, 0.5132], ["Ge", 0.3478, 0.8607, 0.7757], ["O", 0.2244, 0.7681, 0.734], ["O", 0.8104, 0.2982, 0.6659], ["Ge", 0.1492, 0.858, 0.6034], ["Ge", 0.3599, 0.3287, 0.4283], ["Ge", 0.1932, 0.7218, 0.8794], ["Ge", 0.6422, 0.3792, 0.3286], ["Ge", 0.4968, 0.9352, 0.4675], ["Si", 0.4546, 0.4779, 0.3206], ["O", 0.7458, 0.9157, 0.7479], ["O", 0.8444, 0.8949, 0.9052], ["O", 0.9273, 0.2436, 0.7505], ["O", 0.6956, 0.5664, 0.4543], ["Ge", 0.8595, 0.2407, 0.8069], ["Ge", 0.9533, 0.2869, 0.3605], ["Ge", 0.0086, 0.2849, 0.4741], ["O", 0.6213, 0.4252, 0.562], ["O", 0.5432, 0.7428, 0.6927], ["O", 0.6945, 0.3373, 0.4354], ["O", 0.9588, 0.1146, 0.4729], ["O", 0.2741, 0.6456, 0.9088], ["O", 0.7546, 0.6395, 0.8931], ["O", 0.7785, 0.3337, 0.8093], ["Si", 0.7171, 0.4174, 0.7835], ["O", 0.3455, 0.9555, 0.4719], ["Ge", 0.5862, 0.6308, 0.4527], ["O", 0.9945, 0.8297, 0.85], ["O", 0.5537, 0.2287, 0.3586], ["Si", 0.7618, 0.4971, 0.4238], ["O", 0.6599, 0.0039, 0.6796], ["O", 0.2096, 0.3214, 0.8876], ["O", 0.3154, 0.4708, 0.3009], ["O", 0.9175, 0.5622, 0.4395], ["O", 0.4303, 0.7751, 0.3387], ["O", 0.433, 0.2281, 0.4389], ["O", 0.1702, 0.0436, 0.4993], ["Ge", 0.8416, 0.4595, 0.6818], ["O", 0.8524, 0.9618, 0.5481], ["O", 0.251, 0.5518, 0.394], ["O", 0.565, 0.0298, 0.2952], ["O", 0.79, 0.6959, 0.5623], ["O", 0.7276, 0.4388, 0.727], ["O", 0.5269, 0.4031, 0.2931], ["O", 0.7417, 0.0768, 0.8264], ["Si", 0.7169, 0.0546, 0.3044], ["Ge", 0.8896, 0.6545, 0.857], ["O", 0.7934, 0.5658, 0.8081], ["O", 0.3463, 0.4005, 0.5687], ["O", 0.791, 0.1704, 0.345], ["Si", 0.2459, 0.6695, 0.4275], ["O", 0.3333, 0.9663, 0.3551], ["O", 0.5796, 0.7814, 0.5893], ["O", 0.1768, 0.7424, 0.3993], ["O", 0.4282, 0.4807, 0.4621], ["O", 0.0867, 0.8905, 0.235], ["O", 0.1033, 0.6952, 0.623], ["O", 0.1868, 0.2176, 0.4293], ["O", 0.345, 0.1881, 0.7236], ["O", 0.1531, 0.6009, 0.4753], ["Ge", 0.4151, 0.1229, 0.6071], ["O", 0.1934, 0.8579, 0.5449], ["Ge", 0.4656, 0.1725, 0.7589], ["O", 0.9261, 0.3526, 0.507], ["O", 0.031, 0.91, 0.6086], ["H", 0.8296, 0.1903, 0.2436], ["H", 0.6872, 0.5057, 0.2295], ["H", 0.0081, 0.411, 0.2247], ["H", 0.049, 0.9369, 0.2522], ["H", 0.1328, 0.3302, 0.8763], ["H", 0.199, 0.9231, 0.8981], ["H", 0.1487, 0.1565, 0.8964], ["H", 0.2503, 0.3219, 0.8572]]}, "definitions": "The barrier for holes is the channel's valence edge less the insulator's, and that for electrons is the insulator's conduction edge less the channel's. By our own rule, the glass's valence edge passes over one filled level for every 20 anions, which in oxides usually puts it 0.2 to 0.7 eV under the highest, and with nitrogen can put it further. Its conduction edge passes over up to as many empty levels that are spread over fewer than ten atoms.", "run_times": ["r²SCAN and HSE06 on the channel in our DFT code, 2 runs (3 to 12 atoms): 24 to 45 s each on 16 vCPUs (AMD EPYC, Intel Xeon).", "melt, quench and vibrations of the glass with PET-MAD, 6 runs (111 atoms): 1,515 to 1,641 s each on 4 vCPUs (AMD EPYC).", "r²SCAN relaxation of the glass in our DFT code, 6 runs (111 atoms): 100 to 684 s each on 16 vCPUs (AMD EPYC).", "levels of the glass in our DFT code, once with HSE06 and twice with dielectric-dependent PBE0, 6 runs (111 atoms): 326 to 715 s each on 16 vCPUs (AMD EPYC, Intel Xeon).", "melt and quench of the film with PET-MAD, 16 runs (150 atoms): 1,009 to 2,237 s each on 4 vCPUs (AMD EPYC, Intel Xeon).", "relaxation of the sheet on the film with PET-MAD and D3, 16 runs (186 atoms): 239 to 808 s each on 4 vCPUs (AMD EPYC, Intel Xeon).", "r²SCAN+rVV10 relaxation of the stack in our DFT code, 16 runs (186 atoms): 89 to 171 s each on 16 vCPUs (AMD EPYC, Intel Xeon)."]}